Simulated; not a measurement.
{"formula": "Ca3UZr2N6", "space_group": "C2/m", "property": "relaxed structure and formation energy", "method": {"name": "r²SCAN", "program": "dft", "known_error": "On compounds of Pa to Cm in our tests, with or without rVV10, it missed over 50 measured formation enthalpies by 0.07 to 0.08 eV per atom and 147 volumes by 2.2% on average. Its competing phases and elements may have used any of our builds. Put on one zero, their energies agreed within 0.13 meV per atom in nine of ten, but about one magnetic run in fifty ended in another state."}, "notes": ["A learned potential took the relaxation's first steps, and DFT finished it. No distortion of lower symmetry was looked for, except any that an order of spins or orbitals brings, so the crystal may be unstable against one.", "The values with spin–orbit coupling rest on a further run, with no atom moved and the spins started along c. All the others leave it out. With Pa to Cm we haven't tested the coupling's effect on the formation energy against measurement, and it can differ much between functionals and between programs.", "The hull is built from a list of measured and predicted phases of these elements, in the same method. Most of those were relaxed by a learned potential and then loosely by DFT, which in a few left the potential's cell as it was.", "In our tests the cohesive energies of 22 transition metals missed by 0.4 eV per atom on average, and a compound carries its elements' errors in proportion.", "In our tests the cohesive energies of Th to Cm missed by up to 1 eV per atom.", "The states at the Fermi level are averaged over about 0.1 eV.", "A label such as Ca1 counts that element's sites, in the structure's order.", "Our list of phases has no other structure of this formula, so none was compared.", "A partly filled 5f shell has several states in r²SCAN, and a calculation can end in one that is up to 0.1 eV per atom above the lowest, with another gap and another ranking of the magnetic orders. In our tests, r²SCAN's volumes for metals with moments on uranium ran from 4% too small to 7% too large. In our tests against measurement, r²SCAN bound U₂N₃ too strongly, by 0.12 to 0.15 eV per atom, though it had UN's formation energy right.", "The moments on uranium are the spins alone, without the orbital moment, which opposes the spin and is usually as large or larger. The real moments on uranium, and their order, may be quite different, and in many such metals they vanish.", "Uranium has no stable isotope, so this crystal is radioactive.", "DFT can miss strong correlation in the 5f bands of uranium, so the real states at the Fermi level may be quite different.", "r²SCAN can give a metal moments that are too large, or that the real one lacks, and can choose the wrong order."], "caution": "Some of these results are doubtful; see the notes after them.", "structure": {"cell": {"a": 5.829, "b": 10.093, "c": 5.937, "beta": 109.1}, "sites": [["Ca", "2a", 0, 0, 0], ["Ca", "4g", 0, 0.3312, 0], ["U", "2d", 0, 0.5, 0.5], ["Zr", "4h", 0, 0.1664, 0.5], ["N", "4i", 0.239, 0, 0.7134], ["N", "8j", 0.2374, 0.3338, 0.7146]], "relaxed_in": "r²SCAN", "before_relaxation": {"source": "a calculated one from the Alexandria database", "space_group": "C2/m", "cell": {"a": 5.842, "b": 10.119, "c": 5.97, "beta": 109.01}, "sites": [["Ca", "2a", 0, 0, 0], ["Ca", "4g", 0, 0.3312, 0], ["U", "2d", 0, 0.5, 0.5], ["Zr", "4h", 0, 0.1664, 0.5], ["N", "4i", 0.2445, 0, 0.7132], ["N", "8j", 0.2352, 0.3365, 0.7153]]}}, "values": {"formation_energy_eV_per_atom": -1.711, "energy_above_hull_meV_per_atom": 0, "cohesive_energy_eV_per_atom": 6.03, "band_gap_eV": 0.0, "states_at_fermi_level_per_eV_per_atom": 0.26, "unenhanced_sommerfeld_coefficient_mJ_per_K2_per_mol_of_atoms": 0.61, "density_g_per_cm3": 6.29, "volume_Å3_per_atom": 13.75, "magnetic_order": "ferromagnetic", "kind_of_order_is_decided_in_this_method": false, "net_moment_μB_per_formula_unit": 1.01, "formation_energy_with_spin_orbit_eV_per_atom": -1.724, "band_gap_with_spin_orbit_eV": 0.0, "states_at_fermi_level_with_spin_orbit_per_eV_per_atom": 0.27, "dimensions_of_bonding": 3, "is_polar": false, "nearest_neighbours_Å": {"U–N": 2.28, "Zr–N": 2.28, "Ca–N": 2.51}, "neighbours": {"Ca1": "6 N (4 at 2.52 and 2 at 2.53 Å) [CaN₆ octahedron, angles 84 to 96°]", "Ca2": "6 N (4 at 2.51 and 2 at 2.53 Å) [CaN₆ octahedron, angles 83 to 97°]", "U": "6 N at 2.28 Å and 6 Zr (4 at 3.36 and 2 at 3.37 Å) [UN₆ octahedron, angles 85 to 95°]", "Zr": "6 N (2 at 2.28 and 4 at 2.29 Å), 3 Zr (1 at 3.36 and 2 at 3.37 Å) and 3 U (2 at 3.36 and 1 at 3.37 Å) [ZrN₆ octahedron, angles 85 to 95°]", "N1": "1 U at 2.28 Å, 2 Zr at 2.28 Å and 3 Ca at 2.53 Å", "N2": "1 U at 2.28 Å, 2 Zr at 2.29 Å and 3 Ca (2 at 2.51 and 1 at 2.52 Å)"}, "shortest_distances_of_other_pairs_Å": {"Ca–Ca": 3.34, "Ca–Zr": 3.4, "Ca–U": 3.41}, "lowest_mixture_of_other_formulas": [{"formula": "Ca2UN3", "space_group": "Fddd", "share_of_atoms": 0.5, "formation_energy_eV_per_atom": -1.584, "structure_is_by_analogy": true}, {"formula": "CaZr2N3", "space_group": "P-3m1", "share_of_atoms": 0.5, "formation_energy_eV_per_atom": -1.836, "structure_is_from": "our own calculations"}], "energy_above_that_mixture_meV_per_atom": 0}, "notes_on_the_results": {"notes": ["Through its 6 N, each Ca shares edges with 6 Ca, 2 U and 4 Zr, and corners with 2 U and 4 Zr. Through its 6 N, U shares edges with 6 Ca and 6 Zr, and corners with 6 Ca. Through its 6 N, Zr shares edges with 6 Ca, 3 U and 3 Zr, and corners with 6 Ca.", "The formation energy is relative to fcc Ca, α-U, ω-Zr (lower in r²SCAN than its usual form) and N₂ molecules.", "The magnetic order is undecided, since the lowest states are too close to rank with confidence."]}, "run_times": {"relaxation_and_ground_state": ["The learned potential PET-OMat, first guess at the structure, which DFT may not use (12 atoms): 15 s on 4 vCPUs (Intel Xeon).", "r²SCAN single point, 2 runs (12 atoms): 11 s (63 k-points, spin-polarised) and 19 s (6×6×6 k-mesh, light settings) on 4 vCPUs (AMD EPYC).", "r²SCAN single point, 11 runs (spin-polarised): from 10 s (12 atoms, 6×6×6 k-mesh, light settings) to 80 s (24 atoms, 360 k-points) on 16 vCPUs (AMD EPYC), summing to 4.8 min.", "r²SCAN relaxation (12 atoms, 252 k-points, spin-polarised, 7 steps): 1.9 min on 16 vCPUs (AMD EPYC).", "r²SCAN single point with band energies (12 atoms, 720 k-points, bands at 402 k-points, spin-polarised): 56 s on 16 vCPUs (AMD EPYC).", "r²SCAN single point with density of states (12 atoms, 5×5×5 k-mesh, 10×10×10 k-mesh for the density of states, spin-polarised): 22 s on 16 vCPUs (AMD EPYC).", "r²SCAN+SOC single point with density of states (12 atoms, 5×5×5 k-mesh, 10×10×10 k-mesh for the density of states): 78 s on 16 vCPUs (AMD EPYC).", "Together these used 2.5 vCPU-hours."]}}